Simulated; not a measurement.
{"formula": "C20H22Ag2F12O4S4", "space_group": "P-1", "property": "Bader charges", "method": {"name": "r²SCAN+rVV10, with Bader's analysis of the density", "program": "our DFT code", "known_error": "In our tests on over 100 crystals, our DFT code's and VASP's mean charges of an element differed by 0.01 e in the median, and by about 0.3 e at most, in perchlorates, where our DFT code's match a calculation with all the electrons."}, "notes": ["Sites are numbered by element in the order of the structure's list, and are given only where an element's atoms differ by 0.05 e or more.", "A Bader charge is not an oxidation state: in a salt it's usually smaller, and in an alloy it also counts how the atoms share the space.", "Our own script averages the atoms' charges, and gives any maximum of the density on a bond between two like atoms of a non-metal or metalloid to those atoms.", "The remaining notes are on the crystal's structure and ground state.", "r²SCAN+rVV10 puts Cu's and Ag's filled d levels too high, so such a compound's gap is typically 0.6 to 1.1 eV too narrow, and can close."], "caution": "The crystal's structure or ground state is in some doubt; see the notes after the results.", "values": {"mean_charges_e": {"Ag": 0.55, "H": 0.07, "C": 0.52, "O": -1.2, "S": -0.02, "F": -0.68}, "charges_of_unlike_sites_e": {"H1": 0.07, "H2": 0.08, "H3": 0.07, "H4": 0.08, "H5": 0.1, "H6": 0.09, "H7": 0.09, "H8": 0.04, "H9": 0.08, "H10": 0.03, "H11": 0.06, "C1": 1.83, "C2": -0.08, "C3": 0.94, "C4": -0.09, "C5": -0.09, "C6": -0.04, "C7": 0.93, "C8": 1.84, "C9": 0.03, "C10": -0.1}, "mean_basin_volumes_Å3": {"Ag": 20.6, "H": 6.0, "C": 7.7, "O": 16.0, "S": 22.3, "F": 14.9}}, "structure": {"cell": {"a": 7.795, "b": 8.694, "c": 10.805, "alpha": 103.02, "beta": 96.2, "gamma": 101.74}, "sites": [["Ag", "2i", 0.1793, 0.2054, 0.0467], ["H", "2i", 0.0279, 0.9889, 0.7348], ["H", "2i", 0.1337, 0.6612, 0.071], ["H", "2i", 0.1277, 0.5764, 0.9057], ["H", "2i", 0.1256, 0.7372, 0.734], ["H", "2i", 0.2055, 0.9746, 0.6479], ["H", "2i", 0.2553, 0.4242, 0.4892], ["H", "2i", 0.3463, 0.8451, 0.7993], ["H", "2i", 0.3991, 0.5605, 0.0334], ["H", "2i", 0.4318, 0.8008, 0.2181], ["H", "2i", 0.4566, 0.6888, 0.9313], ["H", "2i", 0.4837, 0.9319, 0.1166], ["C", "2i", 0.1158, 0.6176, 0.369], ["C", "2i", 0.1691, 0.9894, 0.7437], ["C", "2i", 0.2072, 0.4837, 0.3085], ["C", "2i", 0.197, 0.6762, 0.9878], ["C", "2i", 0.2073, 0.8505, 0.7971], ["C", "2i", 0.2669, 0.3926, 0.3884], ["C", "2i", 0.341, 0.2612, 0.3425], ["C", "2i", 0.3882, 0.1674, 0.4418], ["C", "2i", 0.3928, 0.6783, 0.0156], ["C", "2i", 0.4899, 0.8135, 0.1324], ["O", "2i", 0.211, 0.4688, 0.1915], ["O", "2i", 0.3672, 0.2037, 0.2313], ["S", "2i", 0.1525, 0.8638, 0.9583], ["S", "2i", 0.2786, 0.1953, 0.8374], ["F", "2i", 0.0628, 0.4376, 0.6615], ["F", "2i", 0.1544, 0.6679, 0.498], ["F", "2i", 0.1582, 0.7483, 0.3223], ["F", "2i", 0.2393, 0.0672, 0.4574], ["F", "2i", 0.4623, 0.2638, 0.5591], ["F", "2i", 0.5, 0.0758, 0.402]], "relaxed_in": "r²SCAN+rVV10", "starting_structure": "a measured one from the Crystallography Open Database"}, "ground_state": {"method": "r²SCAN+rVV10", "program": "our DFT code", "energy_above_hull_meV_per_atom": 264, "magnetic_order": "none"}, "notes_on_the_results": {"notes": ["The basins leave out 5% of the cell, where the density is under 0.001 electrons per bohr³.", "The remaining notes are on the crystal's structure and ground state.", "The crystal's relaxation moved far from the starting structure.", "Its volume ends 6% smaller than in the measured structure from which it began. The calculation leaves out thermal and zero-point expansion."]}, "run_times": {"this_property": ["Our DFT code, r²SCAN+rVV10 single point with Bader charges (64 atoms, 60 k-points): 50 s on 16 vCPUs (AMD EPYC)."]}}